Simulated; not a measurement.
{"formula": "Na4ReO4N", "space_group": "I4", "property": "relaxed structure and formation energy", "method": {"name": "r²SCAN", "program": "dft", "known_error": "On oxides and halides in our tests, it missed measured formation enthalpies by 0.07 eV per atom and volumes by 1% on average. Its competing phases and elements may have used any of our builds. Put on one zero, their energies agreed within 0.13 meV per atom in nine of ten, but about one magnetic run in fifty ended in another state."}, "notes": ["A learned potential took the relaxation's first steps, and DFT finished it. No distortion of lower symmetry was looked for, except any that an order of spins or orbitals brings, so the crystal may be unstable against one.", "The values with spin–orbit coupling rest on a further run, with no atom moved. All the others leave it out.", "The hull is built from a list of measured and predicted phases of these elements, in the same method. Most of those were relaxed by a learned potential and then loosely by DFT, which in a few left the potential's cell as it was.", "In our tests the cohesive energies of 22 transition metals missed by 0.4 eV per atom on average, and a compound carries its elements' errors in proportion.", "The formation energy is relative to bcc Na, hcp Re, O₂ molecules and N₂ molecules.", "Our list of phases has no other structure of this formula, so none was compared.", "The gap in r²SCAN is typically 20 to 30% too narrow, by our tests."], "values": {"formation_energy_eV_per_atom": -1.637, "energy_above_hull_meV_per_atom": 0, "cohesive_energy_eV_per_atom": 4.44, "band_gap_eV": 2.97, "gap_is_direct": true, "least_direct_gap_eV": 2.97, "density_g_per_cm3": 4.72, "volume_Å3_per_atom": 12.53, "magnetic_order": "none", "formation_energy_with_spin_orbit_eV_per_atom": -1.63, "band_gap_with_spin_orbit_eV": 2.92, "least_direct_gap_with_spin_orbit_eV": 2.92, "dimensions_of_bonding": 3, "is_polar": true, "nearest_neighbours_Å": {"Re–N": 1.71, "Re–O": 1.89, "Na–O": 2.26}, "neighbours": {"Na": "5 O at 2.26 to 2.68 Å and 1 N at 2.34 Å [NaO₅N octahedron, uneven bonds, angles 69 to 104°]", "Re": "1 N at 1.71 Å and 4 O at 1.89 Å [ReNO₄ square pyramid]", "O": "1 Re at 1.89 Å and 5 Na at 2.26 to 2.68 Å", "N": "1 Re at 1.71 Å and 4 Na at 2.34 Å"}, "shortest_distances_of_other_pairs_Å": {"Na–Re": 3.14, "Na–Na": 3.15}, "lowest_mixture_of_other_formulas": [{"formula": "Na5ReO6", "space_group": "C2/m", "share_of_atoms": 0.8, "formation_energy_eV_per_atom": -1.912, "structure_is_from": "the Materials Project"}, {"formula": "Na7Re2N7", "space_group": "P1", "share_of_atoms": 0.107, "formation_energy_eV_per_atom": -0.441, "structure_is_from": "our own calculations"}, {"formula": "NaReN2", "space_group": "P6_3/mmc", "share_of_atoms": 0.08, "formation_energy_eV_per_atom": -0.493, "structure_is_from": "our own calculations"}, {"formula": "N2", "space_group": "Pa-3", "share_of_atoms": 0.013, "formation_energy_eV_per_atom": -0.016, "structure_is_from": "the Materials Project"}], "energy_above_that_mixture_meV_per_atom": -21}, "structure": {"cell": {"a": 7.193, "c": 4.845}, "sites": [["Na", "8c", 0.0989, 0.305, 0], ["Re", "2a", 0, 0, 0.5594], ["O", "8c", 0.078, 0.2452, 0.4786], ["N", "2a", 0, 0, 0.9131]], "relaxed_in": "r²SCAN", "before_relaxation": {"source": "a calculated one, made by putting other elements into a structure from the Materials Project or the Crystallography Open Database and relaxing it with the learned potential PET-OMat", "space_group": "I4", "cell": {"a": 7.263, "c": 5.047}, "sites": [["Na", "8c", 0.0977, 0.3024, 0], ["Re", "2a", 0, 0, 0.5499], ["O", "8c", 0.0768, 0.2457, 0.4694], ["N", "2a", 0, 0, 0.8948]]}}, "notes_on_the_results": {"notes": ["Through its 5 O and 1 N, Na shares edges with 9 Na and 2 Re, and corners with 5 Na (Na–O/N–Na 158 to 159°) and 2 Re. Through its 4 O and 1 N, Re shares edges with 8 Na, and corners with 8 Na.", "The relaxed crystal is itself among the listed phases, one from our own calculations.", "No moments survive from a start with parallel spins.", "The band gap is direct, at the zone-boundary point k = (1, 0, 0). Here k is in the reciprocal axes of the conventional cell."]}, "run_times": {"relaxation_and_ground_state": ["r²SCAN single point, 3 runs (10 atoms): from 6 s (45 k-points) to 14 s (320 k-points) on 4 vCPUs (AMD EPYC), summing to 31 s.", "r²SCAN relaxation (10 atoms, 96 k-points, 7 steps): 18 s on 4 vCPUs (AMD EPYC).", "r²SCAN single point with band energies, 2 runs (10 atoms, 96 k-points): 6 s (bands at 3 k-points) and 10 s (bands at 60 k-points) on 4 vCPUs (AMD EPYC).", "r²SCAN+SOC single point with band energies (10 atoms, 45 k-points, bands at 9 k-points): 11 s on 4 vCPUs (AMD EPYC).", "Together these used 5.1 vCPU-minutes."]}}